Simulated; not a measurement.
{"property": "hyperfine couplings of a paramagnetic defect, as ESR and ENDOR would see them", "host": "monoclinic ZrO₂", "formula": "ZrO2", "defect": "C on a site of O next to Mg on a site of Zr", "symbol": "C_O–Mg_Zr", "charge": 0, "spin_S": "1", "lies_on": "site 2 of O's 2 kinds (3 Zr at a mean 2.09 Å in the crystal)", "method": "Every coupling is calculated by DFT, and not measured, in the plane-wave PAW program VASP 6.6.1 (a patched build), with the tensors as in Szász, Hornos, Marsman and Gali (Phys. Rev. B 88, 075202). Each is under its method's name: the screened hybrid HSE06; DD-PBE0, an unscreened hybrid with a share of 1/ε∞ = 0.206 of exact exchange (with ε∞ from r²SCAN in our DFT code); the meta-GGA r²SCAN; or the GGA PBEsol. With less exact exchange a trapped carrier tends to spread further. The cell has 144 sites, on r²SCAN's lattice from our DFT code, with the Γ point alone, a cutoff of 405 eV and the PAW files C, Mg_pv, O and Zr_sv_GW. The starting structure and the spin came from an earlier search over sites, shapes and spins, in r²SCAN and HSE06 in our DFT code. HSE06 relaxed it at that spin, aiming at forces under 0.05 eV/Å. Each method was then made self-consistent at that one structure and spin, from HSE06's orbitals. The contact term includes VASP's perturbative term for the core's polarisation at C and O, which VASP finds with a GGA's potential in every method. It leaves out the frozen core's polarisation at Mg and Zr. The calculation is scalar-relativistic, with no spin–orbit coupling, and so has no g shift and no orbital term. It has no vibrations either. Nuclear spins, moments and abundances are from EasySpin's table, after Stone (IAEA INDC(NDS)-0658 and 0650).", "lab_check": "For nuclei other than transition-metal guests' own, the method passed its check against 73 measured couplings of 45 centres: HSE06's median error in a coupling's size was 7%, with 65 within 30%. DD-PBE0's was 7%, r²SCAN's 10% and PBEsol's 19%. HSE06's median error in 16 measured quadrupole couplings' sizes was 8%, and 58 of 71 centres had the point group of their source's model. Signs weren't checked, and many of the measured values were read from abstracts or from others' tables. Another 8 measured centres have no finished calculation.", "known_error": "In tests in HSE06 on a few centres, the largest coupling of the atom with the most spin changed by up to 7% in a cell twice as large (5 centres, in SiC, AlN, Si₃N₄ and HfO₂), by up to 3% with a higher cutoff and finer grids (9 centres), and by under 1% when relaxed further (10). In the first two of those tests, weaker couplings changed by up to 11% and 6%. All of those were at the Γ point. For five more centres in smaller cells of InGaZnO₄, In₂O₃ and ZnO, three of them at a mean-value point, the higher cutoff and finer grids changed none by over 4%. In narrower gaps the spin reaches further, and the errors are larger: for Se⁺ in Si, in PBEsol, 512 sites on a mesh changed the nearest Si's coupling by about 20%, and a weaker one by over a factor of two. Each PAW file was tested on a few small radicals or free ions, against all-electron X2C in PySCF in the same functional, with the coupling's operator by our own code. Each isotope below has VASP's error in a for the worst test with s-like spin, and for the worst with pure p or d spin, whose a comes from polarisation alone, where there was such a test. Those errors are percentages of the all-electron HSE06 value, and a positive one lies on the side away from zero. With p or d spin, much of r²SCAN's and PBEsol's difference from HSE06 in a is this error in the core's treatment, so b and the atoms' spins compare the functionals more fairly. The field gradients weren't tested in that way. Quadrupole couplings of B, Zn, Ga, Ge and In may be somewhat off. Searching 61 defects again, with three times the random moves, found a lower state at 7 of their 183 stable charges (4%).", "definitions": "Couplings are for H = S·A·I, with the state's whole spin S, and include the sign of the isotope's magnetic moment. The isotropic part a is the contact term. The axial part b is half of the dipolar principal value of largest size, so an axial tensor has a + 2b along its axis and a − b across it. At g = 2, 28.0 MHz splits a line by 1 mT. Vzz is the electric field gradient's principal value of largest size, and η is |Vxx − Vyy|/|Vzz|. In the methods other than HSE06, b and Vzz are from the principal values whose axes lie nearest to HSE06's. An atom's spin is the net spin, in electrons, of all the space that is nearer to it than to any other atom, so a vacancy's is shared among its neighbours. The parts by angular momentum are those within its PAW sphere, which misses much of a diffuse orbital and can take in some of a neighbour's. Places are in Å from the defect's middle. They and the axes are in the Cartesian frame of the primitive cell below. A small v is a vacancy.", "notes": ["Another state, with S = 0, was relaxed too, and in HSE06 lies 0.13 eV above this one.", "A small a of Zr is rough, and wasn't used in finding the point group. The couplings were calculated with VASP's fine grid doubled. "], "structure_in_HSE06": {"in_words": "One C lies between the sites, with 1 O at 1.32 Å, 3 Zr at 2.36 to 2.71 Å and 1 Mg at 2.40 Å. One Mg lies 0.32 Å from a 7-fold site of Zr, with 6 O at 2.00 to 2.34 Å and 1 C at 2.40 Å. A 3-fold site of O is empty, 1.13 Å from the C and 2.35 Å from the Mg. Those two atoms are 2.40 Å apart.", "atoms_as_element_x_y_z_spin": ["C -0.55 0.79 -0.13 1.20", "Mg 0.72 -0.87 1.05 0.02", "O -0.58 0.85 1.18 0.28", "O 1.33 -2.14 2.46 0.00", "O -1.11 -1.74 0.62 0.02", "O 1.74 -2.19 -0.23 0.00", "Zr -1.94 -1.05 -1.14 0.10", "Zr 1.08 1.65 -1.62 0.10", "O 2.13 0.53 -0.05 0.04", "O 1.67 0.50 2.69 0.01", "O 0.15 0.75 -3.30 0.00", "O -3.14 0.54 0.05 0.04", "Zr -2.41 2.08 1.36 0.05", "O -0.64 -2.38 -1.97 0.01", "O -0.63 2.82 -2.01 0.04", "O -2.59 0.46 -2.56 0.01", "O -1.15 3.56 0.69 0.01"]}, "spin_on_all_atoms_by_element": {"HSE06": {"C": 1.2, "Mg": 0.02, "O": 0.51, "Zr": 0.27}, "DD-PBE0": {"C": 1.19, "Mg": 0.02, "O": 0.52, "Zr": 0.27}, "r²SCAN": {"C": 1.18, "Mg": 0.02, "O": 0.52, "Zr": 0.28}, "PBEsol": {"C": 1.09, "Mg": 0.02, "O": 0.57, "Zr": 0.32}}, "isotopes": {"¹³C": {"I": "1/2", "γ/2π_MHz/T": 10.708, "natural_abundance_percent": 1.07, "tests_on_radicals": {"with s-like spin": {"all_electron_a_in_HSE06_MHz": 288, "VASP's_error_percent": {"HSE06": 1, "r²SCAN": 9, "PBEsol": 5}}, "with pure p spin": {"all_electron_a_in_HSE06_MHz": 83.2, "VASP's_error_percent": {"HSE06": 5, "r²SCAN": 40, "PBEsol": 19}}, "VASP's_error_in_b_in_HSE06_percent": 3}}, "²⁵Mg": {"I": "5/2", "γ/2π_MHz/T": -2.608, "Q_barn": 0.199, "natural_abundance_percent": 10.0, "tests_on_radicals": {"with s-like spin": {"all_electron_a_in_HSE06_MHz": -177, "VASP's_error_percent": {"HSE06": 0, "r²SCAN": -6, "PBEsol": 0}}, "VASP's_error_in_b_in_HSE06_percent": 1}}, "⁹¹Zr": {"I": "5/2", "γ/2π_MHz/T": -3.975, "Q_barn": -0.176, "natural_abundance_percent": 11.22, "tests_on_radicals": {"with pure d spin": {"all_electron_a_in_HSE06_MHz": 241, "VASP's_error_percent": {"HSE06": 16, "r²SCAN": 58}}, "with s-like spin": {"all_electron_a_in_HSE06_MHz": -255, "VASP's_error_percent": {"HSE06": -12, "r²SCAN": -9, "PBEsol": -10}}, "VASP's_error_in_b_in_HSE06_percent": 0}}, "¹⁷O": {"I": "5/2", "γ/2π_MHz/T": -5.774, "Q_barn": -0.0256, "natural_abundance_percent": 0.038, "tests_on_radicals": {"with s-like spin": {"all_electron_a_in_HSE06_MHz": -275, "VASP's_error_percent": {"HSE06": 3, "r²SCAN": 15, "PBEsol": 6}}, "with pure p spin": {"all_electron_a_in_HSE06_MHz": -58.8, "VASP's_error_percent": {"HSE06": 5, "r²SCAN": 69, "PBEsol": 19}}, "VASP's_error_in_b_in_HSE06_percent": 2}}}, "about_the_shells": "No symmetry was imposed on the runs. The approximate point group has those of the crystal's operations that keep the nearby atoms within 0.07 Å (0.2 Å in a flexible network, if its bonds match), and the main spins and their couplings within 15%, in HSE06 or on a mesh if one was run. Spins and tensors are averaged over it, since the supercell and its k-point often have less symmetry than the defect. Where they split like nuclei by more than that, the group found is too low. A shell is the nuclei of one element that lie about as far from the defect's middle and whose principal values match within about 5% of the largest, by symmetry or by chance. Its values are their mean, and its place, neighbours and axis are those of one of them. Only the defect's own atoms, those with the most spin and the most strongly coupled are given, and none that lies nearly as close to the defect's image in the next cell. The values are for one frozen structure, whose spin can be gathered on fewer atoms than ESR finds. A real centre that hops or tunnels between like distortions shows their average, and one on another of the host's sites may differ.", "approximate_point_group": "C1", "shells": [{"nucleus": "¹³C", "count": 1, "role": "the defect's own and the one with the most spin in HSE06", "place_Å": "-0.55 0.79 -0.13", "neighbours": "1 O at 1.32 Å, 3 Zr at 2.36 to 2.71 Å and 1 Mg at 2.40 Å", "spin_on_each_atom": {"HSE06": 1.198, "DD-PBE0": 1.185, "r²SCAN": 1.184, "PBEsol": 1.087}, "spin_in_its_sphere_in_HSE06": {"s": 0.034, "p": 0.598}, "isotropic_a_MHz": {"HSE06": 47.3, "DD-PBE0": 45.1, "r²SCAN": 97.9, "PBEsol": 39.7}, "core's_part_of_a_in_HSE06_MHz": -66.0, "axial_b_MHz": {"HSE06": -30.4, "DD-PBE0": -30.0, "r²SCAN": -31.6, "PBEsol": -26.8}, "principal_values_in_HSE06_MHz": [82.8, 72.4, -13.4], "axis_of_b_in_HSE06": "-0.08 0.13 0.99"}, {"nucleus": "²⁵Mg", "count": 1, "role": "the defect's own", "place_Å": "0.72 -0.87 1.05", "from_the_nearest_atom_with_the_most_spin_Å": 2.4, "neighbours": "6 O at 2.00 to 2.34 Å and 1 C at 2.40 Å", "spin_on_each_atom": {"HSE06": 0.022, "DD-PBE0": 0.022, "r²SCAN": 0.021, "PBEsol": 0.024}, "spin_in_its_sphere_in_HSE06": {"s": -0.001, "p": 0.002, "d": 0.002}, "isotropic_a_MHz": {"HSE06": 1.09, "DD-PBE0": 1.04, "r²SCAN": 1.01, "PBEsol": 0.56}, "axial_b_MHz": {"HSE06": -0.28, "DD-PBE0": -0.28, "r²SCAN": -0.27, "PBEsol": -0.25}, "principal_values_in_HSE06_MHz": [1.51, 1.22, 0.53], "axis_of_b_in_HSE06": "0.24 -0.38 0.89", "quadrupole_coupling_eQVzz/h_MHz": {"HSE06": -3.81, "DD-PBE0": -3.76, "r²SCAN": -3.84, "PBEsol": -3.45}, "η_in_HSE06": 0.99}, {"nucleus": "⁹¹Zr", "count": 1, "place_Å": "1.08 1.65 -1.62", "from_the_nearest_atom_with_the_most_spin_Å": 2.36, "neighbours": "6 O at 2.11 to 2.20 Å and 1 C at 2.36 Å", "spin_on_each_atom": {"HSE06": 0.096, "DD-PBE0": 0.097, "r²SCAN": 0.095, "PBEsol": 0.105}, "spin_in_its_sphere_in_HSE06": {"s": 0.016, "p": 0.006, "d": 0.055, "f": 0.002}, "isotropic_a_MHz": {"HSE06": -32.5, "DD-PBE0": -32.0, "r²SCAN": -27.5, "PBEsol": -31.2}, "axial_b_MHz": {"HSE06": -5.4, "DD-PBE0": -5.41, "r²SCAN": -5.12, "PBEsol": -5.45}, "principal_values_in_HSE06_MHz": [-43.3, -28.1, -26.0], "axis_of_b_in_HSE06": "-0.66 -0.20 0.73", "quadrupole_coupling_eQVzz/h_MHz": {"HSE06": -43.5, "DD-PBE0": -43.4, "r²SCAN": -43.0, "PBEsol": -42.4}, "η_in_HSE06": 0.28}, {"nucleus": "⁹¹Zr", "count": 1, "place_Å": "-1.94 -1.05 -1.14", "from_the_nearest_atom_with_the_most_spin_Å": 2.52, "neighbours": "6 O at 2.04 to 2.32 Å and 1 C at 2.52 Å", "spin_on_each_atom": {"HSE06": 0.095, "DD-PBE0": 0.096, "r²SCAN": 0.094, "PBEsol": 0.102}, "spin_in_its_sphere_in_HSE06": {"s": 0.015, "p": 0.005, "d": 0.052, "f": 0.001}, "isotropic_a_MHz": {"HSE06": -30.5, "DD-PBE0": -30.0, "r²SCAN": -26.5, "PBEsol": -28.3}, "axial_b_MHz": {"HSE06": -5.1, "DD-PBE0": -5.12, "r²SCAN": -4.82, "PBEsol": -5.09}, "principal_values_in_HSE06_MHz": [-40.7, -25.5, -25.2], "axis_of_b_in_HSE06": "0.64 0.69 0.33", "quadrupole_coupling_eQVzz/h_MHz": {"HSE06": -45.1, "DD-PBE0": -45.0, "r²SCAN": -45.3, "PBEsol": -43.8}, "η_in_HSE06": 0.98}, {"nucleus": "¹⁷O", "count": 1, "place_Å": "-0.58 0.85 1.18", "from_the_nearest_atom_with_the_most_spin_Å": 1.32, "neighbours": "1 C at 1.32 Å, 1 Mg at 2.16 Å and 2 Zr at 2.21 to 2.75 Å", "spin_on_each_atom": {"HSE06": 0.285, "DD-PBE0": 0.286, "r²SCAN": 0.277, "PBEsol": 0.287}, "spin_in_its_sphere_in_HSE06": {"s": 0.004, "p": 0.208}, "isotropic_a_MHz": {"HSE06": -13.5, "DD-PBE0": -12.0, "r²SCAN": -24.1, "PBEsol": -4.04}, "core's_part_of_a_in_HSE06_MHz": 19.6, "axial_b_MHz": {"HSE06": 12.4, "DD-PBE0": 12.4, "r²SCAN": 11.8, "PBEsol": 11.8}, "principal_values_in_HSE06_MHz": [-30.9, -21.0, 11.4], "axis_of_b_in_HSE06": "-0.18 0.19 0.97", "quadrupole_coupling_eQVzz/h_MHz": {"HSE06": -5.54, "DD-PBE0": -5.48, "r²SCAN": -5.55, "PBEsol": -4.9}, "η_in_HSE06": 0.43}, {"nucleus": "¹⁷O", "count": 1, "place_Å": "-3.14 0.54 0.05", "from_the_nearest_atom_with_the_most_spin_Å": 2.61, "neighbours": "4 Zr at 2.11 to 2.32 Å", "spin_on_each_atom": {"HSE06": 0.045, "DD-PBE0": 0.045, "r²SCAN": 0.045, "PBEsol": 0.049}, "spin_in_its_sphere_in_HSE06": {"s": 0.003, "p": 0.026}, "isotropic_a_MHz": {"HSE06": -13.3, "DD-PBE0": -13.2, "r²SCAN": -14.6, "PBEsol": -12.0}, "core's_part_of_a_in_HSE06_MHz": 2.04, "axial_b_MHz": {"HSE06": -3.05, "DD-PBE0": -3.08, "r²SCAN": -3.23, "PBEsol": -3.16}, "principal_values_in_HSE06_MHz": [-19.5, -10.4, -10.2], "axis_of_b_in_HSE06": "0.91 0.30 -0.27", "quadrupole_coupling_eQVzz/h_MHz": {"HSE06": -0.92, "DD-PBE0": -0.92, "r²SCAN": -0.89, "PBEsol": -0.89}, "η_in_HSE06": 0.3}, {"nucleus": "¹⁷O", "count": 1, "place_Å": "2.13 0.53 -0.05", "from_the_nearest_atom_with_the_most_spin_Å": 2.7, "neighbours": "3 Zr at 2.15 to 2.21 Å and 1 Mg at 2.27 Å", "spin_on_each_atom": {"HSE06": 0.038, "DD-PBE0": 0.038, "r²SCAN": 0.038, "PBEsol": 0.041}, "spin_in_its_sphere_in_HSE06": {"s": 0.002, "p": 0.022}, "isotropic_a_MHz": {"HSE06": -9.24, "DD-PBE0": -9.07, "r²SCAN": -10.3, "PBEsol": -8.2}, "core's_part_of_a_in_HSE06_MHz": 1.81, "axial_b_MHz": {"HSE06": -2.28, "DD-PBE0": -2.28, "r²SCAN": -2.39, "PBEsol": -2.23}, "principal_values_in_HSE06_MHz": [-13.8, -7.33, -6.58], "axis_of_b_in_HSE06": "0.99 0.13 0.01", "quadrupole_coupling_eQVzz/h_MHz": {"HSE06": 0.91, "DD-PBE0": 0.89, "r²SCAN": 0.84, "PBEsol": 0.8}, "η_in_HSE06": 0.89}, {"nucleus": "¹⁷O", "count": 1, "place_Å": "-0.63 2.82 -2.01", "from_the_nearest_atom_with_the_most_spin_Å": 2.76, "neighbours": "3 Zr at 2.03 to 2.13 Å", "spin_on_each_atom": {"HSE06": 0.037, "DD-PBE0": 0.038, "r²SCAN": 0.038, "PBEsol": 0.042}, "spin_in_its_sphere_in_HSE06": {"s": 0.002, "p": 0.024}, "isotropic_a_MHz": {"HSE06": -7.24, "DD-PBE0": -7.08, "r²SCAN": -8.11, "PBEsol": -6.25}, "core's_part_of_a_in_HSE06_MHz": 1.99, "axial_b_MHz": {"HSE06": -2.69, "DD-PBE0": -2.71, "r²SCAN": -2.87, "PBEsol": -2.86}, "principal_values_in_HSE06_MHz": [-12.6, -4.69, -4.41], "axis_of_b_in_HSE06": "-0.30 -0.63 0.71", "quadrupole_coupling_eQVzz/h_MHz": {"HSE06": -0.7, "DD-PBE0": -0.67, "r²SCAN": -0.56, "PBEsol": -0.5}, "η_in_HSE06": 0.92}], "zero_field_splitting": {"about": "It's for H = D(Sz² − S(S+1)/3) + E(Sx² − Sy²), and has only the electrons' magnetic dipole interaction, in one spin-polarised determinant. That leaves out spin–orbit coupling, which matters beside heavier atoms, or where two spins share one atom or a diatomic. It isn't corrected for spin contamination, which can change it by tens of per cent. A D or an E under about 150 MHz can be wholly the supercell's, and where E is near D/3, D's sign means little. Unless symmetry makes it zero, a small E beside a large D is rough, and is given only as a bound. It missed its check against 8 measured centres in diamond, SiC and h-BN: HSE06's median error in D's size was 42%, with 6 too large, and PBEsol's was 23%.", "D_MHz": {"HSE06": 15988, "DD-PBE0": 15615, "r²SCAN": 16648, "PBEsol": 12701}, "size_of_E_MHz": {"HSE06": "under 240", "DD-PBE0": "under 240", "r²SCAN": "under 260", "PBEsol": "under 210"}, "axis_in_HSE06": "-0.07 0.12 0.99"}, "agreement_between_methods": {"about": "Each is against HSE06. The overlap is 1 − Σ|s − s′|/Σ(|s| + |s′|) over all atoms, and is 1 where their spins are the same. The counts and the mean are over the shells above that have a principal value of 5 MHz or more in HSE06, and the mean is of the changes' sizes, in the principal value whose axis lies nearest to that of HSE06's largest. DD-PBE0 has nearly HSE06's share of exact exchange in this host, so their agreement is little test.", "DD-PBE0": {"overlap_of_the_atoms'_spins": 0.99, "shells_with_the_same_sign_of_a": "7 of 7", "same_strongest_shell": true, "mean_change_in_the_largest_principal_value_percent": 2}, "r²SCAN": {"overlap_of_the_atoms'_spins": 0.99, "shells_with_the_same_sign_of_a": "7 of 7", "same_strongest_shell": true, "mean_change_in_the_largest_principal_value_percent": 21}, "PBEsol": {"overlap_of_the_atoms'_spins": 0.94, "shells_with_the_same_sign_of_a": "7 of 7", "same_strongest_shell": true, "mean_change_in_the_largest_principal_value_percent": 11}}, "host_crystal": {"space_group": "P2_1/c", "primitive_cell_Å": ["5.1534 0.0000 -0.0098", "0.0000 5.2249 0.0000", "-0.8617 0.0000 5.2606"], "supercell_matrix": [[-1, -2, -1], [1, -2, 1], [-2, 1, 1]], "nearest_image_Å": 12.5}, "run_times": ["a rough start in PBEsol or PBEsol+U, an HSE06 relaxation, and the couplings in HSE06 and then in the three other methods, in VASP (144 atoms): 10,261 s on 16 vCPUs (AMD EPYC).", "a rough start in PBEsol or PBEsol+U and an HSE06 relaxation of the other state, in VASP (144 atoms): 22,991 s on 16 vCPUs (AMD EPYC)."]}